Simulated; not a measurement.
{"formula": "CrZrSnO6", "space_group": "P4_2nm", "property": "relaxed structure and formation energy", "method": {"name": "r²SCAN+U (U = 1 eV on Cr)", "program": "dft", "known_error": "On oxides and halides with a U in our tests, it missed measured formation enthalpies by 0.03 eV per atom and volumes by 1% on average. Its competing phases and elements may have used one too. Put on one zero, their energies agreed within 0.13 meV per atom in nine of ten, but about one magnetic run in fifty ended in another state."}, "notes": ["A learned potential took the relaxation's first steps, and DFT finished it. No distortion of lower symmetry was looked for, except any that an order of spins or orbitals brings, so the crystal may be unstable against one.", "The values with spin–orbit coupling rest on a further run, with no atom moved and the spins started along c. All the others leave it out.", "The hull is built from a list of measured and predicted phases of these elements, in the same method. Most of those were relaxed by a learned potential and then loosely by DFT, which in a few left the potential's cell as it was.", "The energies of the metals with a U, and of O₂, F₂ and Cl₂, each have a shift that is fitted to measured formation enthalpies.", "A label such as O1 counts that element's sites, in the structure's order.", "Our list of phases has no other structure of this formula, so none was compared.", "Its gap is called direct or indirect in the zone of the magnetic cell, which is twice as large as the crystal's primitive cell and folds its bands.", "r²SCAN+U can choose the wrong magnetic order, or give one to a crystal that really has none."], "caution": "Some of these results are doubtful; see the notes after them.", "structure": {"cell": {"a": 4.687, "c": 9.4}, "sites": [["Cr", "2a", 0, 0, 0], ["Zr", "2a", 0, 0, 0.3301], ["Sn", "2a", 0, 0, 0.6668], ["O", "4c", 0.1878, 0.1878, 0.8427], ["O", "4c", 0.1925, 0.1925, 0.1573], ["O", "4c", 0.2126, 0.2126, 0.5017]], "relaxed_in": "r²SCAN+U (U = 1 eV on Cr)", "before_relaxation": {"source": "a calculated one from the Alexandria database", "space_group": "P4_2nm", "cell": {"a": 4.757, "c": 9.528}, "sites": [["Cr", "2a", 0, 0, 0], ["Zr", "2a", 0, 0, 0.3303], ["Sn", "2a", 0, 0, 0.6669], ["O", "4c", 0.1879, 0.1879, 0.8424], ["O", "4c", 0.1921, 0.1921, 0.1578], ["O", "4c", 0.2113, 0.2113, 0.5012]]}}, "values": {"formation_energy_eV_per_atom": -2.52, "energy_above_hull_meV_per_atom": 109, "band_gap_eV": 0.92, "gap_is_direct": false, "least_direct_gap_eV": 1.03, "density_g_per_cm3": 5.76, "volume_Å3_per_atom": 11.47, "magnetic_order": "antiferromagnetic", "kind_of_order_is_decided_in_this_method": true, "net_moment_μB_per_formula_unit": 0.0, "formation_energy_with_spin_orbit_eV_per_atom": -2.517, "band_gap_with_spin_orbit_eV": 0.92, "dimensions_of_bonding": 3, "is_polar": true, "nearest_neighbours_Å": {"Cr–O": 1.9, "Sn–O": 2.04, "Zr–O": 2.07}, "neighbours": {"Cr": "6 O (2 at 1.90, 2 at 1.93 and 2 at 1.95 Å) [CrO₆ octahedron, angles 80 to 99°]", "Zr": "6 O (4 at 2.07 and 2 at 2.14 Å) [ZrO₆ octahedron, angles 76 to 101°]", "Sn": "6 O (2 at 2.04, 2 at 2.07 and 2 at 2.10 Å) [SnO₆ octahedron, angles 74 to 101°]", "O1": "1 Cr at 1.93 Å, 1 Sn at 2.07 Å and 1 Zr at 2.07 Å", "O2": "1 Cr at 1.95 Å, 1 Sn at 2.04 Å and 1 Zr at 2.07 Å", "O3": "1 Cr at 1.90 Å, 1 Sn at 2.10 Å and 1 Zr at 2.14 Å"}, "shortest_distances_of_other_pairs_Å": {"Cr–Zr": 3.1, "Cr–Sn": 3.13, "Zr–Sn": 3.17}, "lowest_mixture_of_other_formulas": [{"formula": "CrO2", "space_group": "P4_2/mnm", "share_of_atoms": 0.333, "formation_energy_eV_per_atom": -2.077, "structure_is_from": "the Materials Project"}, {"formula": "SnO2", "space_group": "P4_2/mnm", "share_of_atoms": 0.333, "formation_energy_eV_per_atom": -1.968, "structure_is_from": "the Materials Project"}, {"formula": "ZrO2", "space_group": "P2_1/c", "share_of_atoms": 0.333, "formation_energy_eV_per_atom": -3.841, "structure_is_from": "the Materials Project"}], "energy_above_that_mixture_meV_per_atom": 109}, "notes_on_the_results": {"notes": ["Through its 6 O, Cr shares edges with 1 Zr and 1 Sn, and corners with 4 Zr and 4 Sn. Through its 6 O, Zr shares edges with 1 Cr and 1 Sn, and corners with 4 Cr and 4 Sn. Through its 6 O, Sn shares edges with 1 Cr and 1 Zr, and corners with 4 Cr and 4 Zr.", "The formation energy is relative to Cr's fitted energy, ω-Zr (not its usual form), grey Sn and O₂'s fitted energy.", "Occupations of the d shells' natural orbitals, out of 1 for each spin, with U = 1 eV on Cr: Cr, majority 0.98, 0.97, 0.39, 0.38 × 2 and minority 0.32, 0.31, 0.19, 0.14, 0.10.", "The electrons with a U may settle in several states, and this is the lowest that a search found in this cell.", "In our tests on oxides of tetravalent or pentavalent Cr, so narrow a gap in r²SCAN with a U was typically a quarter of HSE06's. So it may be several times too narrow, though the only one that we could set against measurement was too wide."]}, "run_times": {"relaxation_and_ground_state": ["The learned potential PET-OMat, first guess at the structure, which DFT may not use (18 atoms): 9 s on 4 vCPUs (Intel Xeon).", "r²SCAN+U single point, 11 runs: from 14 s (18 atoms, 100 k-points, light settings) to 49 s (18 atoms, 200 k-points, spin-polarised) on 4 vCPUs (AMD EPYC), summing to 5.4 min.", "r²SCAN+U single point, 8 runs (spin-polarised): from 22 s (18 atoms, 256 k-points) to 66 s (36 atoms, 100 k-points) on 16 vCPUs, summing to 4.9 min.", "r²SCAN+U search for the lowest filling of the orbitals, 2 runs (spin-polarised, light settings): 23 s (36 atoms, 9 k-points) and 53 s (18 atoms, 18 k-points) on 4 vCPUs (AMD EPYC).", "r²SCAN+U relaxation (18 atoms, 100 k-points, spin-polarised, 6 steps): 21 s on 16 vCPUs (AMD EPYC).", "r²SCAN+U single point with band energies, 3 runs (36 atoms, spin-polarised): from 31 s (32 k-points, bands at 12 k-points) to 76 s (100 k-points, bands at 35 k-points) on 16 vCPUs (AMD EPYC), summing to 2.6 min.", "r²SCAN+U+SOC single point with band energies (36 atoms, 32 k-points, bands at 12 k-points): 4.5 min on 16 vCPUs (AMD EPYC).", "Together these used 3.7 vCPU-hours."]}}